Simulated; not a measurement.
{"formula": "Ga2AlCrO6", "space_group": "R3", "property": "electronic permittivity and Born charges", "method": {"name": "HSE06 perturbation theory, with the ions held, on the structure from r²SCAN+U (U = 1 eV on Cr), in its magnetic order and averaged over that order's domains", "program": "dft", "known_error": "In our tests of HSE06 on 15 magnetic insulators, beside four in which it gave no value or didn't finish, the electronic permittivity was typically 6% from the measured one, and no crystal's mean error was much over 10%, except in two compounds of Eu, whose values were 20 and 51% too high."}, "notes": ["The indices and the reflectance, at normal incidence, hold well below the gap and above the vibrations, and the polarisability is by Clausius and Mossotti's relation. A single permittivity is a mean over directions, and the single index and the reflectance follow from the mean electronic permittivity. The principal indices are listed lowest first, and the birefringence is their spread.", "Tensors have x along a and y in the plane of a and b, and a Born tensor is that of the atom at its site's listed position, with a row for each direction of the field. An element's sites are numbered in the structure's order.", "The structure's stability wasn't tested in HSE06.", "The remaining notes are on the crystal's structure and ground state.", "In our tests on oxides, the gap in r²SCAN with a U missed measured ones by 0.5 eV on average, and was about as often too wide as too narrow.", "r²SCAN+U can choose the wrong magnetic order, or give one to a crystal that really has none."], "values": {"electronic_permittivity": 3.94, "refractive_index": 1.99, "principal_refractive_indices": [1.969, 1.993, 1.993], "birefringence": 0.025, "reflectance_below_the_gap": 0.109, "electronic_polarisability_Å3_per_formula_unit": 11.1, "electronic_permittivity_tensor": [[3.97, 0, 0], [0, 3.97, 0], [0, 0, 3.88]], "born_charges_e": [{"site": "Ga1", "mean": 3.26, "tensor": [[3.42, -0.2, 0], [0.2, 3.42, 0], [0, 0, 2.94]]}, {"site": "Ga2", "mean": 3.33, "tensor": [[3.2, 0, 0], [0, 3.2, 0], [0, 0, 3.58]]}, {"site": "Al", "mean": 3.26, "tensor": [[3.21, 0.22, 0], [-0.22, 3.21, 0], [0, 0, 3.37]]}, {"site": "Cr", "mean": 3.08, "tensor": [[3.13, 0.11, 0], [-0.11, 3.13, 0], [0, 0, 2.98]]}, {"site": "O1", "mean": -2.14, "tensor": [[-2.02, -0.24, 0.22], [-0.21, -2.24, -0.33], [0.35, -0.38, -2.16]]}, {"site": "O2", "mean": -2.17, "tensor": [[-2.2, 0.12, -0.08], [0.18, -2.17, 0.52], [-0.07, 0.64, -2.13]]}]}, "structure": {"cell": {"a": 4.935, "c": 13.35}, "sites": [["Ga", "3a", 0, 0, 0], ["Ga", "3a", 0, 0, 0.4992], ["Al", "3a", 0, 0, 0.2069], ["Cr", "3a", 0, 0, 0.7055], ["O", "9b", 0.0292, 0.3488, 0.2741], ["O", "9b", 0.0373, 0.6712, 0.7772]], "relaxed_in": "r²SCAN+U (U = 1 eV on Cr)", "starting_structure": "a calculated one from the Alexandria database"}, "ground_state": {"method": "r²SCAN+U", "program": "dft", "energy_above_hull_meV_per_atom": 20, "magnetic_order": "antiferromagnetic"}, "run_times": {"this_property": ["HSE06 single point (20 atoms, 18 k-points, spin-polarised): 26 s on 16 vCPUs (AMD EPYC).", "HSE06 DFPT permittivity and Born charges with their ground state (20 atoms, 18 k-points, further k-points of its own for the field's response, spin-polarised): 5.8 min on 16 vCPUs (AMD EPYC).", "Together these used 99 vCPU-minutes."]}}